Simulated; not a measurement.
{"formula": "Tl2TiI2Cl4", "space_group": "I4/mmm", "property": "refractive index and optical absorption", "method": {"name": "r²SCAN+rVV10 by independent particles, moved to HSE06's gap, without excitons, local fields, phonons or spin–orbit coupling", "program": "dft", "known_error": "In our tests on 54 crystals with direct gaps over 1.2 eV, it missed the refractive index measured below the gap by 3% on average, while Abbe numbers were about a quarter too high, and absorption near the edge was often only half the measured."}, "notes": ["If p, d or f levels of Tl and I form a band edge, spin–orbit coupling mixes them, which can brighten a weak or forbidden transition, though not one that parity forbids, and can shrink the spread between polarisations.", "The onsets share the error of HSE06's gap. We have no test on such crystals, and in our tests on other compounds of early transition metals HSE06 was usually wider than the measured gap, mostly an edge of absorption, by 0.4 to 1.0 eV.", "In our tests on five halides of Tl or Pb, HSE06's gap with the coupling was 0.4 to 1.0 eV narrower than the measured one.", "Coordinates of k are in the reciprocal axes of the conventional cell.", "The remaining notes are on the crystal's structure and ground state.", "The gap of a halide in r²SCAN+rVV10 is typically 25 to 35% too narrow, by our tests."], "caution": "Some of these results are doubtful; see the notes after them.", "structure": {"cell": {"a": 7.063, "c": 10.739}, "sites": [["Tl", "4d", 0, 0.5, 0.25], ["Ti", "2a", 0, 0, 0], ["I", "4e", 0, 0, 0.2598], ["Cl", "8h", 0.2322, 0.2322, 0]], "relaxed_in": "r²SCAN+rVV10", "starting_structure": "a calculated one from the Alexandria database"}, "values": {"refractive_index_at_long_wavelengths": 2.33, "electronic_permittivity": 5.44, "refractive_index_at_589_nm": 2.64, "refractive_index_at_589_nm_by_polarisation": {"across c": 2.65, "along c": 2.62}, "birefringence_at_long_wavelengths": 0.053, "birefringence_at_589_nm": 0.028, "abbe_number": null, "onset_of_direct_absorption_at_1_per_μm_eV": 2.34, "onset_above_band_gap_eV": 0.4, "onset_of_direct_absorption_at_10_per_μm_eV": 2.54, "direct_absorption_at_589_nm_per_μm": 0.062, "efficiency_of_an_ideal_solar_cell_0.5_μm_thick_by_direct_absorption_percent": 14.2}, "ground_state": {"method": "r²SCAN+rVV10", "program": "dft", "energy_above_hull_meV_per_atom": 15, "magnetic_order": "none"}, "notes_on_the_results": {"notes": ["Every transition is moved up by 0.73 eV, which makes the least direct gap 2.08 eV, as in HSE06. The band gap in HSE06 is 1.94 eV, and without phonons nothing is absorbed between the two.", "The transition across r²SCAN+rVV10's least direct gap, at the zone-boundary point k = (0.5, 0.5, 0), is forbidden or nearly so: its Kane energy 2|p|²/m is under 0.01 eV. The first transition at that point whose mean Kane energy is 1 eV or more lies 1.97 eV higher.", "Some polarisation reaches 1 per μm at 2.30 eV, and at 2.40 eV all of them do, a spread of 0.10 eV. By axis, it is first reached at 2.30 eV across c and 2.40 eV along c.", "Up to 9 eV, the mean ε₂, smoothed by 0.1 eV, has peaks of 4.2 at 2.7 eV, 6.5 at 4.3 eV, 7.1 at 5.2 eV and 4.9 at 7.4 eV.", "Light of 589 nm lies above the direct gap, so the index there is the real part of a complex one, which we haven't tested and which can change fast with the wavelength. The mean index rises by 0.7493 from 656 to 486 nm, for an Abbe number of 2.2, which doesn't count, since the crystal absorbs at or near those wavelengths.", "Sunlight (AM1.5G) offers 15.9 mA/cm² above the band gap of 1.94 eV, of which a film 500 nm thick on a mirror, with no reflection at its front, absorbs 9.5 by direct transitions. With only the radiative loss of a perfect absorber with that gap, a film's efficiency would be 14.2%.", "Spin–orbit coupling, which is left out, narrows the band gap by 0.05 eV, but hardly changes the least direct one."]}, "run_times": {"this_property": ["HSE06 single point with band energies (9 atoms, 75 k-points, bands at 4 k-points): 12 s on 16 vCPUs (AMD EPYC).", "r²SCAN+rVV10 single point with independent-particle optics (9 atoms, 75 k-points, 103 bands, k·p interpolation between the k-points): 22 s on 4 vCPUs (AMD EPYC).", "r²SCAN+rVV10 single point with independent-particle optics (9 atoms, 75 k-points, 1 k-point for the optics, 20 empty bands): 9 s on 4 vCPUs (AMD EPYC).", "Together these used 5.3 vCPU-minutes."]}}